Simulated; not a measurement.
{"formula": "La2Ce3AcN6", "space_group": "C2/m", "property": "plasma frequency and Fermi velocity", "method": {"name": "r²SCAN", "program": "The DFT code and BoltzTraP2 26.3.1", "known_error": "In our tests on 28 metals, its plasma frequencies missed the measured ones by 13% in the median and were mostly too high, most of all in the magnets Fe and FeSn, at 1.7 and 2.6 times the measured."}, "notes": ["BoltzTraP2 interpolated the bands from 7922 irreducible k-points. The sums over the Fermi surface are at 300 K, without spin–orbit coupling. The plasma frequency is Drude's, unscreened. All electrons are taken to have one mean free path λ, which isn't calculated. Correlations that make electrons heavier are left out.", "These are the figures of the magnetic order that is given, and can change much with that order.", "Where Ce's 4f states lie at the Fermi level, their correlation can make the real velocity and plasma frequency far lower.", "The remaining notes are on the crystal's structure and ground state.", "r²SCAN leaves the 4f electron of trivalent Ce at the Fermi level, which can make an insulator a metal. A partly filled 4f shell has several states in r²SCAN, and a calculation can end in one that is up to 0.1 eV per atom above the lowest.", "r²SCAN can give a metal moments that are too large, or that the real one lacks, and can choose the wrong order."], "caution": "The crystal's structure or ground state is in some doubt; see the notes after the results.", "values": {"plasma_frequency_eV": 2.18, "rms_fermi_velocity_1e5_m_per_s": 2.34, "resistivity_times_mean_free_path_1e-16_ohm_m2": 30.1, "lowest_plasma_frequency_eV": 1.77, "highest_plasma_frequency_eV": 2.51, "resistivity_times_mean_free_path_along_best_axis_1e-16_ohm_m2": 23.6, "resistivity_times_mean_free_path_along_worst_axis_1e-16_ohm_m2": 42.2}, "structure": {"cell": {"a": 16.097, "b": 3.674, "c": 7.389, "beta": 103.64}, "sites": [["La", "4i", 0.3321, 0, 0.164], ["Ce", "2a", 0, 0, 0], ["Ce", "4i", 0.3314, 0, 0.6677], ["Ac", "2c", 0, 0, 0.5], ["N", "4i", 0.1639, 0, 0.0924], ["N", "4i", 0.1742, 0, 0.5754], ["N", "4i", 0.4961, 0, 0.7703]], "relaxed_in": "r²SCAN", "starting_structure": "a calculated one from the Alexandria database"}, "ground_state": {"method": "r²SCAN", "program": "dft", "energy_above_hull_meV_per_atom": 12, "magnetic_order": "antiferromagnetic", "kind_of_order_is_decided_in_this_method": false}, "notes_on_the_results": {"notes": ["The plasma frequency is 2.51 eV along b, 2.21 at 27° from [101] and 1.77 at 15° from [10−1], with a root mean square of 2.18. On their own k-mesh, these sums have 0.59 states per eV and atom at the Fermi level.", "The resistivity times λ is 23.6 × 10⁻¹⁶ Ω m² along b, 29.9 at 27° from [101] and 42.2 at 15° from [10−1], with a harmonic mean of 30.1.", "The remaining notes are on the crystal's structure and ground state.", "The magnetic order is undecided, since the lowest states are too close to rank with confidence."]}, "run_times": {"this_property": ["r²SCAN single point with band energies, 36 runs (24 atoms, 225 k-points, spin-polarised): from 2.8 min (bands at 440 k-points) to 19 min (bands at 395 k-points) on 16 vCPUs, summing to 5.9 h.", "BoltzTraP2, band interpolation and Boltzmann transport, 5 runs (24 atoms): from 4 s (16 bands, 56 irreducible k-points) to 45 s (18 bands, 2,761 irreducible k-points) on 4 vCPUs (AMD EPYC), summing to 67 s.", "BoltzTraP2, band interpolation and Boltzmann transport (24 atoms, 18 bands, 7,922 irreducible k-points): 3.3 min on 32 vCPUs (AMD EPYC).", "Together these used 97 vCPU-hours."]}}